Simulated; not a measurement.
{"formula": "Cu2AsS4", "space_group": "I-42m", "property": "magnetic moments under pressure", "method": {"name": "r²SCAN, from cells of slightly less and more volume with the shape and atoms relaxed, at 0 K", "program": "dft", "known_error": "In our tests of r²SCAN on three strongly magnetic metals, the net moment's fall with pressure was within 12% of the measured one in two of them, but three times too small in YFe₂, and in 29 crystals whose d ln m/d ln V was 1 or more, another meta-GGA found no magnetic order in half, and typically differed by a factor of two in the rest."}, "caution": "The crystal's structure or ground state is in some doubt; see the notes after the results.", "values": {"log_moment_slope_with_log_volume": 8.4, "hydrostatic_bulk_modulus_GPa": 39.9}, "structure": {"cell": {"a": 5.344, "c": 9.795}, "sites": [["Cu", "4d", 0, 0.5, 0.25], ["As", "2a", 0, 0, 0], ["S", "8i", 0.245, 0.245, 0.1229]], "relaxed_in": "r²SCAN", "starting_structure": "a calculated one from the Alexandria database"}, "ground_state": {"method": "r²SCAN", "program": "dft", "energy_above_hull_meV_per_atom": 73, "magnetic_order": "ferromagnetic", "kind_of_order_is_decided_in_this_method": false}, "notes_on_the_results": {"notes": ["With 2% less and more volume (steps of 0.02 in ln V), and the shape and atoms relaxed, in the same magnetic order, the pressure changes by +0.83 and −0.76 GPa, which is a bulk modulus of 39.9 GPa. Each 1% of volume changes a by 0.58% and c by −0.16%.", "The integral of the spin density's size, which is 0.10 μB per atom, changes by −16.23% when squeezed and by +17.39% when stretched, so d ln m/d ln V is 8.40. The net moment changes by −0.102 and +0.108 μB per formula unit.", "The remaining notes are on the crystal's structure and ground state.", "The magnetic order is undecided, since the lowest states are too close to rank with confidence. DFT often gives a metal weak moments that the real one lacks, so this one's may not be real."]}, "run_times": {"this_property": ["r²SCAN relaxation in a fixed cell, 5 runs (7 atoms, 9×9×9 k-mesh, spin-polarised): from 13 s (3 steps) to 52 s (4 steps) on 16 vCPUs, summing to 2.1 min."]}}